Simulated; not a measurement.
{"material": "amorphous SiO₂/largely crystalline HfO₂ with an oxide layer of 75% P and 25% Y", "family": "dipole layers between amorphous silica and largely crystalline hafnia", "design": {"dopant": "P", "codopant": "Y", "share": 25}, "added_cations_1e14_per_cm2": {"P": 5.44, "Y": 1.81}, "method": "Learned potentials made this structure. NEP89 quenched the two films, and PET-MAD relaxed them, and then, with every mass set to 25 u, melted the middle of the stack at 5000 K, held it at 3200 K for 4.5 ps, cooled it to 1400 K in 9 ps and then to 100 K, and relaxed it. r²SCAN at 500 eV (PAW, Γ point, dipole correction) then relaxed it for up to 12 steps, towards 0.12 eV/Å. Atoms tagged 0 stayed where the potentials put them, and those tagged 2 moved as one body. The undoped stacks' and crystalline oxides' values were calculated beforehand in the DFT code, with the same PAW files. A threshold shift is the vacuum step of a blank, which is the same stack with a layer of HfO₂, less this stack's. Each film's order is measured by the strongest Bragg peak of its outermost 12 cations, which is 1 in a perfect crystal. With only that many atoms, even a glass has a sizeable peak by chance. They are mostly atoms that are held during the melt, so either film can be less ordered nearer the layer. A cell counts only if a chain of bonds to oxygen joins the silica to the hafnia. By our own rule, a bond is within 1.25 times the sum of two covalent radii, or 3.1 Å for Ag, Cd, Hg, Tl, Pb, Bi and Po. This test wasn't applied to the blank's cells, or to those of the check against measurements. In trials with P alone, no chain of bonds joined the silica to the hafnia in 3 of 16 cells. The shift of such a cell is that of two separate faces with the oxide between them, and not of a bonded gate stack.", "check_against_measurements": "This method missed its check: for six elements, differences between mean shifts were 0.32 V off, where 0.25 was allowed and predicting no change gives 0.44. That supports a large change's direction, and not its size. The other quantities are unchecked. No measured shift was compared for P. Measured with Y alone, in other stacks: −0.14 V for 0.1 nm of its oxide, and −0.22 V for 0.7 nm (Zheng et al., IEEE Transactions on Electron Devices, 2022).", "limits": "There is no silicon channel, gate metal or fixed charge, and the layer was put at the interface by hand. The potentials have no explicit long-range electrostatics. PET-MAD's energies favour large dipoles more than r²SCAN's do, so it probably exaggerates differences between layers. The slab's free faces can set its gap. The melt's height is fixed by an assumed volume for each oxide, which the added thickness mostly repeats.", "zero_of_the_shifts": "The blank only adds HfO₂ to HfO₂, which should shift nothing, yet its vacuum step lies 0.26 ± 0.05 V from that of the stack with no layer, for an unknown cause. So the zero of these shifts is unsure by about that much, and those from the blank were mostly more negative than the measured ones.", "threshold_shift_of_all_cells_V": {"mean": -0.42, "standard_error": 0.111, "cells": 114, "mean_from_the_stack_with_no_layer": -0.139}, "r2SCAN": {"vacuum_step_hafnia_less_silica_eV": 1.335, "slab_gap_eV": 2.758, "highest_filled_state_shares": {"O": 0.95, "Si": 0.0, "Hf": 0.05, "Y": 0.0, "P": 0.0}, "lowest_empty_state_shares": {"O": 0.71, "Si": 0.25, "Hf": 0.02, "Y": 0.0, "P": 0.02}, "threshold_shift_V": -3.259, "largest_force_left_eV_per_angstrom": 0.072, "dopants": {"P": {"effective_coordination_number": 3.95, "oxygen_bond_angstrom": 1.54, "share_of_its_oxygens_on_Si": 0.17, "share_of_its_oxygens_on_Hf": 0.71}, "Y": {"effective_coordination_number": 4.94, "oxygen_bond_angstrom": 2.254, "share_of_its_oxygens_on_Si": 0.09, "share_of_its_oxygens_on_Hf": 0.64}}, "strongest_Bragg_peak_of_the_outermost": {"Hf": 1.0, "Si": 0.57}, "fewest_bonds_to_cut_to_part_the_films": 5, "Si_O_Si_bridges": 45, "oxygens_on_one_Si": 6, "O_O_bonds": 0}, "structure_from_the_learned_potentials": {"cell_angstrom": [10.5, 10.5, 30.0], "elements": "O O O O O Si O Si O O O O Si O Si O Si O Si O O O O Si O Si Si Si O Si O O O Si O Si Si O Si Si O O Si O O Si O Si O O O O O O O Si Si O O O O Si O O O O O O Si O O Si O O O O Hf O Hf Hf Hf Hf O O O O O O O Hf O O O O O O Hf O Hf Hf O O O O O O Hf O O O O Hf O Hf O O O Hf O Hf O O O O Hf O O O O O Hf Hf Hf O O Hf Hf O O Hf O Hf Hf Hf O O Y O O Y O O O O O P P P P O O O O P O P O O O O", "tags": "11101000101010011001111111101001000111111101001000110011101000000100001011211122222121222121112122121111212211212121222222112212221211111211211211111111111111111111111111", "positions_angstrom": [[3.956, 2.025, 10.103], [2.362, 7.79, 9.912], [6.141, 5.083, 11.277], [7.817, 4.798, 7.972], [0.14, 4.01, 12.108], [1.522, 1.25, 6.221], [5.402, 3.393, 7.715], [4.64, 0.647, 6.352], [3.08, 6.516, 14.303], [2.52, 8.545, 5.401], [4.046, 4.671, 9.734], [1.077, 5.396, 6.702], [4.394, 0.586, 9.423], [9.558, 6.74, 7.933], [8.636, 4.002, 6.816], [9.37, 1.031, 9.314], [2.287, 7.254, 11.43], [3.071, 0.876, 6.107], [10.462, 2.067, 8.575], [3.669, 6.374, 11.611], [2.418, 8.359, 12.613], [7.595, 6.704, 9.791], [4.865, 1.556, 12.448], [10.117, 5.408, 11.45], [10.043, 1.467, 11.789], [8.069, 9.547, 13.018], [6.115, 0.768, 11.757], [1.106, 8.886, 6.118], [8.665, 5.948, 12.084], [4.436, 5.568, 5.72], [0.708, 10.421, 5.658], [0.699, 2.798, 9.829], [4.964, 9.688, 5.719], [10.241, 6.297, 6.514], [1.336, 2.779, 5.616], [3.152, 8.125, 14.088], [4.523, 5.094, 11.183], [7.424, 1.54, 11.117], [3.685, 2.368, 11.683], [8.874, 0.806, 10.858], [0.865, 6.444, 11.582], [9.666, 5.104, 9.922], [2.011, 4.146, 6.248], [8.646, 9.758, 11.475], [1.316, 8.785, 7.745], [4.153, 4.334, 8.2], [2.112, 2.166, 11.983], [5.995, 3.208, 6.191], [0.04, 7.7, 5.736], [4.352, 5.691, 7.341], [7.452, 8.225, 13.862], [10.298, 10.0, 16.221], [7.597, 3.036, 6.085], [9.241, 5.176, 5.846], [3.057, 10.186, 9.344], [0.643, 2.609, 11.431], [7.253, 6.266, 11.303], [9.753, 3.099, 7.557], [6.351, 7.494, 11.936], [5.626, 4.54, 5.326], [3.855, 8.33, 7.64], [4.02, 8.399, 6.01], [4.667, 7.1, 5.274], [5.421, 1.825, 5.587], [1.115, 1.322, 7.766], [5.467, 10.456, 10.493], [2.792, 3.655, 7.601], [5.012, 0.698, 7.937], [2.661, 8.774, 8.662], [3.067, 4.83, 5.206], [4.024, 3.917, 12.212], [8.626, 5.834, 8.902], [7.303, 8.426, 18.786], [7.529, 9.53, 16.499], [2.254, 1.997, 24.793], [5.598, 3.639, 15.267], [4.172, 6.957, 20.669], [5.874, 0.423, 21.133], [7.504, 8.395, 24.366], [2.252, 5.808, 23.27], [0.503, 8.396, 24.368], [0.504, 3.144, 24.368], [7.504, 6.922, 22.978], [9.181, 0.41, 21.196], [0.503, 9.646, 22.783], [2.092, 0.172, 21.217], [0.504, 1.673, 22.978], [5.754, 7.25, 24.792], [0.504, 4.396, 22.785], [0.843, 5.007, 20.201], [9.251, 9.689, 24.739], [0.484, 7.116, 19.624], [0.606, 3.052, 20.165], [7.031, 1.766, 16.11], [9.252, 1.997, 24.792], [9.255, 5.546, 20.995], [4.004, 8.394, 24.369], [7.502, 1.672, 22.978], [3.982, 4.827, 14.586], [5.753, 5.808, 23.27], [5.718, 5.649, 21.179], [2.565, 3.519, 14.596], [8.104, 0.445, 18.868], [3.568, 10.178, 18.326], [2.253, 7.248, 24.794], [8.122, 4.373, 16.75], [5.752, 0.559, 23.267], [9.253, 7.248, 24.793], [3.864, 1.694, 19.887], [2.417, 5.783, 21.137], [4.001, 4.394, 22.787], [3.947, 10.228, 20.522], [7.503, 9.645, 22.782], [1.165, 2.53, 15.493], [4.001, 9.644, 22.785], [6.459, 7.289, 16.669], [2.251, 9.69, 24.742], [2.252, 0.559, 23.268], [0.503, 6.923, 22.979], [9.253, 0.56, 23.267], [5.753, 1.999, 24.792], [5.752, 4.44, 24.744], [4.308, 6.156, 18.74], [9.059, 8.426, 20.692], [7.503, 3.144, 24.368], [4.003, 1.672, 22.979], [5.374, 8.534, 20.542], [4.003, 6.921, 22.982], [7.501, 4.395, 22.785], [2.25, 4.439, 24.745], [7.487, 4.559, 20.733], [9.253, 5.809, 23.269], [7.412, 9.741, 20.542], [9.917, 4.942, 18.435], [8.924, 7.531, 17.282], [3.634, 1.63, 18.031], [8.472, 0.732, 16.994], [9.253, 4.438, 24.741], [2.716, 8.41, 20.339], [9.74, 1.702, 19.808], [5.754, 9.69, 24.741], [9.018, 6.984, 19.316], [0.741, 9.1, 20.673], [4.003, 3.144, 24.369], [4.842, 8.429, 13.766], [9.415, 9.866, 13.885], [1.832, 9.224, 17.339], [2.188, 4.814, 18.492], [0.451, 10.192, 19.054], [6.182, 5.238, 17.368], [5.854, 6.141, 14.024], [3.854, 5.189, 16.601], [7.368, 5.678, 19.081], [5.415, 2.976, 17.657], [1.857, 1.769, 17.098], [6.063, 7.538, 13.5], [5.653, 2.407, 16.213], [3.072, 5.851, 17.818], [9.486, 4.029, 17.285], [2.622, 8.988, 15.281], [9.57, 1.551, 15.197], [0.051, 4.059, 16.161], [9.485, 2.497, 17.753], [10.284, 0.211, 14.853], [4.536, 1.406, 16.033], [7.525, 8.195, 17.257], [2.37, 7.101, 17.382], [1.125, 0.685, 14.343], [8.16, 2.864, 20.164], [6.746, 10.47, 13.025]]}, "structure_after_r2SCAN": {"cell_angstrom": [10.5, 10.5, 30.0], "elements": "O O O O O Si O Si O O O O Si O Si O Si O Si O O O O Si O Si Si Si O Si O O O Si O Si Si O Si Si O O Si O O Si O Si O O O O O O O Si Si O O O O Si O O O O O O Si O O Si O O O O Hf O Hf Hf Hf Hf O O O O O O O Hf O O O O O O Hf O Hf Hf O O O O O O Hf O O O O Hf O Hf O O O Hf O Hf O O O O Hf O O O O O Hf Hf Hf O O Hf Hf O O Hf O Hf Hf Hf O O Y O O Y O O O O O P P P P O O O O P O P O O O O", "tags": "11101000101010011001111111101001000111111101001000110011101000000100001011211122222121222121112122121111212211212121222222112212221211111211211211111111111111111111111111", "positions_angstrom": [[3.946, 2.045, 10.08], [2.356, 7.806, 9.906], [6.142, 5.174, 11.258], [7.817, 4.798, 7.972], [0.155, 4.082, 12.085], [1.522, 1.25, 6.221], [5.402, 3.393, 7.715], [4.64, 0.647, 6.352], [3.173, 6.62, 14.291], [2.52, 8.545, 5.401], [4.053, 4.7, 9.717], [1.077, 5.396, 6.702], [4.393, 0.6, 9.432], [9.558, 6.74, 7.933], [8.636, 4.002, 6.816], [9.376, 1.037, 9.295], [2.295, 7.304, 11.442], [3.071, 0.876, 6.107], [10.462, 2.067, 8.575], [3.667, 6.412, 11.581], [2.453, 8.423, 12.593], [7.597, 6.737, 9.752], [4.857, 1.594, 12.422], [10.115, 5.48, 11.454], [10.01, 1.564, 11.762], [8.122, 9.668, 13.038], [6.123, 0.826, 11.748], [1.106, 8.886, 6.118], [8.667, 6.036, 12.057], [4.436, 5.568, 5.72], [0.708, 10.421, 5.658], [0.695, 2.831, 9.804], [4.964, 9.688, 5.719], [10.241, 6.297, 6.514], [1.336, 2.779, 5.616], [3.201, 8.224, 14.076], [4.528, 5.139, 11.168], [7.402, 1.595, 11.044], [3.686, 2.418, 11.666], [8.862, 0.864, 10.843], [0.856, 6.519, 11.575], [9.666, 5.132, 9.925], [2.011, 4.146, 6.248], [8.658, 9.833, 11.47], [1.316, 8.785, 7.745], [4.153, 4.334, 8.2], [2.109, 2.238, 11.946], [5.995, 3.208, 6.191], [0.04, 7.7, 5.736], [4.352, 5.691, 7.341], [7.492, 8.329, 13.813], [10.434, 10.164, 16.176], [7.597, 3.036, 6.085], [9.241, 5.176, 5.846], [3.061, 10.195, 9.321], [0.637, 2.678, 11.415], [7.254, 6.354, 11.284], [9.753, 3.099, 7.557], [6.375, 7.604, 11.887], [5.626, 4.54, 5.326], [3.855, 8.33, 7.64], [4.02, 8.399, 6.01], [4.667, 7.1, 5.274], [5.421, 1.825, 5.587], [1.115, 1.322, 7.766], [5.464, 10.477, 10.502], [2.792, 3.655, 7.601], [5.012, 0.698, 7.937], [2.661, 8.774, 8.662], [3.067, 4.83, 5.206], [4.052, 3.951, 12.167], [8.626, 5.834, 8.902], [7.501, 8.494, 18.726], [7.736, 9.586, 16.442], [2.468, 2.03, 24.774], [5.73, 3.732, 15.189], [4.375, 7.02, 20.691], [6.088, 0.466, 21.108], [7.717, 8.428, 24.347], [2.466, 5.841, 23.252], [0.717, 8.429, 24.349], [0.718, 3.177, 24.349], [7.718, 6.954, 22.959], [9.395, 0.454, 21.159], [0.716, 9.679, 22.764], [2.3, 0.227, 21.175], [0.718, 1.706, 22.959], [5.968, 7.283, 24.773], [0.718, 4.429, 22.766], [1.031, 5.045, 20.245], [9.465, 9.722, 24.72], [0.691, 7.156, 19.631], [0.796, 3.097, 20.121], [7.138, 1.831, 16.052], [9.466, 2.03, 24.773], [9.457, 5.588, 20.976], [4.218, 8.427, 24.35], [7.716, 1.705, 22.959], [4.093, 4.94, 14.635], [5.966, 5.841, 23.251], [5.92, 5.71, 21.151], [2.681, 3.636, 14.579], [8.286, 0.512, 18.822], [3.726, 10.245, 18.272], [2.467, 7.281, 24.775], [8.288, 4.433, 16.744], [5.966, 0.592, 23.248], [9.467, 7.281, 24.774], [4.122, 1.751, 19.835], [2.628, 5.827, 21.117], [4.215, 4.427, 22.768], [4.154, 10.29, 20.501], [7.716, 9.678, 22.763], [1.301, 2.62, 15.485], [4.215, 9.677, 22.766], [6.713, 7.328, 16.604], [2.464, 9.722, 24.723], [2.466, 0.592, 23.25], [0.717, 6.956, 22.96], [9.467, 0.593, 23.248], [5.967, 2.032, 24.774], [5.966, 4.473, 24.725], [4.49, 6.245, 18.728], [9.248, 8.466, 20.672], [7.717, 3.177, 24.349], [4.217, 1.705, 22.96], [5.588, 8.59, 20.512], [4.217, 6.954, 22.963], [7.715, 4.428, 22.766], [2.464, 4.472, 24.726], [7.68, 4.613, 20.734], [9.467, 5.842, 23.25], [7.6, 9.777, 20.535], [10.104, 4.999, 18.422], [9.162, 7.61, 17.246], [3.805, 1.689, 18.001], [8.591, 0.828, 16.965], [9.466, 4.471, 24.722], [2.917, 8.465, 20.307], [9.92, 1.764, 19.784], [5.967, 9.723, 24.722], [9.236, 7.038, 19.301], [0.949, 9.145, 20.679], [4.217, 3.177, 24.35], [4.891, 8.551, 13.712], [9.477, 9.993, 13.869], [1.963, 9.28, 17.378], [2.372, 4.889, 18.489], [0.643, 10.192, 19.018], [6.375, 5.326, 17.407], [5.918, 6.253, 13.974], [4.021, 5.278, 16.601], [7.573, 5.753, 19.079], [5.557, 3.064, 17.586], [2.011, 1.89, 17.081], [6.102, 7.65, 13.458], [5.773, 2.503, 16.138], [3.243, 5.936, 17.836], [9.66, 4.101, 17.272], [2.677, 9.114, 15.243], [9.668, 1.695, 15.121], [0.208, 4.158, 16.129], [9.674, 2.562, 17.713], [10.384, 0.36, 14.807], [4.646, 1.516, 15.951], [7.756, 8.254, 17.215], [2.548, 7.174, 17.366], [1.213, 0.806, 14.251], [8.357, 2.93, 20.129], [6.803, 10.598, 13.029]]}, "notes_on_the_results": {"note": "This is one small cell. Its step scatters from cell to cell by 0.6 to 1.2 V, depending on the layer, so only the mean of many is a prediction. A state's shares are as the DFT code divides it among the atoms, and another division would give other shares. In 26 of the 114 cells in the mean, cutting 3 bonds or fewer would part the two films. The other 88 have a mean shift of −0.44 ± 0.13 V."}, "run_times": ["melt and quench of 2 cells with the learned potential PET-MAD, 64 runs (170 atoms): 2,610 to 5,539 s each on 4 vCPUs (AMD EPYC, Intel Xeon).", "r²SCAN relaxation, 128 runs (170 atoms): 126 to 662 s each on 16 vCPUs (AMD EPYC, Intel Xeon).", "HSE06 single point, 3 runs (170 atoms): 481 to 887 s each on 16 vCPUs (AMD EPYC, Intel Xeon)."]}